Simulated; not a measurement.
{"material": "amorphous Sn₁₅Te₈₅", "nominal_atomic_percent": {"Sn": 15.0, "Te": 85.0}, "how_its_cells_were_made": "A learned potential (a NEP) cooled 6 melts of about 100 atoms (starting temperature 1200 K) at 0.7 K/ps, under 0.3 GPa, and another, PET-MAD, annealed them. VASP, in r²SCAN+rVV10 without spin, then relaxed each glass's atoms and volume at 0 K. The melts were cooled under a load, which was chosen to bring six trial glasses near their measured densities. So fast a quench leaves more disorder than a real glass has, and the composition may really crystallise or unmix.", "cell": "Number 1 of 6. One cell's values scatter about the glass's.", "atoms_in_the_cell": {"Sn": 15, "Te": 85}, "structure": {"method": "A learned potential's quench, last relaxed in r²SCAN+rVV10 by our DFT code.", "cubic_cell_side_angstrom": 15.249, "positions_angstrom": {"Sn": [[13.43, 9.07, 10.57], [13.01, 7.54, 2.33], [2.29, 5.12, 12.77], [7.96, 5.06, 7.37], [0.34, 14.12, 1.26], [9.03, 13.82, 6.04], [2.3, 12.3, 14.46], [9.31, 6.79, 14.97], [4.18, 5.92, 8.9], [9.92, 6.54, 10.63], [13.33, 7.18, 13.43], [9.45, 10.06, 8.84], [0.8, 1.49, 10.01], [14.44, 3.53, 3.59], [3.96, 1.48, 13.14]], "Te": [[3.54, 11.23, 11.84], [0.82, 13.46, 6.66], [4.6, 13.26, 2.75], [1.17, 9.38, 8.29], [12.68, 13.83, 13.27], [13.91, 3.19, 11.17], [3.94, 9.22, 2.26], [9.55, 11.9, 14.72], [14.18, 5.32, 0.32], [11.08, 5.58, 3.48], [2.83, 0.65, 1.78], [3.22, 3.22, 10.78], [14.14, 14.8, 9.02], [8.79, 3.91, 0.44], [4.78, 2.63, 6.82], [8.41, 0.69, 4.2], [11.3, 8.18, 7.05], [5.48, 2.57, 2.46], [9.72, 2.98, 6.07], [6.95, 10.79, 14.84], [9.28, 3.23, 10.3], [9.07, 7.23, 5.58], [6.32, 10.58, 4.31], [10.21, 1.89, 13.16], [1.61, 2.52, 0.06], [10.64, 9.29, 11.4], [1.35, 6.75, 0.4], [14.7, 0.26, 3.6], [14.34, 11.0, 4.01], [5.25, 8.22, 5.47], [14.45, 11.61, 11.75], [10.59, 1.65, 8.37], [13.28, 10.7, 8.16], [3.88, 9.87, 14.74], [2.21, 12.54, 8.97], [14.15, 6.32, 4.8], [14.97, 0.74, 14.22], [8.32, 15.01, 13.18], [5.6, 5.02, 5.7], [11.91, 9.78, 3.91], [1.98, 12.06, 2.59], [6.61, 3.01, 9.1], [7.2, 7.6, 13.29], [8.31, 8.32, 2.0], [12.37, 0.45, 10.99], [0.07, 5.69, 10.95], [4.72, 13.17, 5.58], [3.55, 4.56, 1.86], [7.43, 7.42, 9.17], [7.61, 14.3, 2.02], [11.53, 3.61, 1.52], [3.79, 7.31, 11.54], [1.59, 9.2, 11.46], [6.73, 5.1, 12.16], [5.78, 3.72, 14.4], [11.18, 12.41, 8.83], [6.24, 0.53, 11.47], [0.32, 8.95, 1.89], [13.84, 2.67, 6.33], [11.14, 5.33, 12.93], [1.58, 14.95, 12.24], [7.63, 4.32, 3.03], [7.35, 11.01, 10.56], [3.25, 15.06, 9.55], [8.21, 14.59, 8.61], [1.35, 9.68, 5.5], [6.07, 12.81, 12.97], [8.73, 10.94, 5.79], [6.17, 12.64, 8.73], [2.82, 15.22, 5.92], [11.4, 0.38, 15.2], [1.12, 6.11, 8.17], [1.04, 3.2, 7.41], [5.81, 7.09, 2.18], [4.57, 14.3, 15.0], [2.13, 3.79, 4.19], [9.63, 12.36, 2.16], [4.86, 8.81, 8.15], [14.85, 10.48, 14.35], [11.52, 8.64, 15.22], [11.92, 0.48, 3.75], [11.82, 14.05, 6.06], [13.36, 12.26, 0.68], [1.68, 6.77, 4.95], [12.04, 6.13, 8.73]]}}, "density": {"method": "The volume that VASP's r²SCAN+rVV10 gave after the learned potential's quench.", "known_error": "It was about 4% under the measured density in 32 chalcogenide glasses and films.", "g_per_cm3": 5.91}, "thermal_conductivity": {"method": "Calculated by the harmonic theory of Allen and Feldman, in r²SCAN+rVV10 without spin, by our plane-wave PAW DFT code. That relaxed the cell's atoms again at its volume, to 0.003 eV/Å, and found its force constants by perturbation theory, at 300 eV and Γ. They were interpolated to 4×4×4 wavevectors. The long-ranged forces of the Born charges are left out in this cell, where the filled and empty levels at that k-point, which may be a defect's, lie within 0.5 eV, and the levels there are smeared by 0.05 eV. A mode's diffusivity sums its couplings to the others by the heat flux, and we gave that sum's delta function a Gaussian's standard deviation of 0.25 meV, which is four spacings of the lower half of the modes. The modes have Bose–Einstein statistics, and the structure is frozen at every temperature. Anharmonicity, the long free paths of sound waves, any electrons' heat and a film's interfaces are left out.", "known_error": "It usually reads low, and it failed its check on changes. For about 35 chalcogenide glasses and films at room temperature, it gave a median of about 0.75 of the measured value, and 0.6 to 1.15 for eight in ten. Most bulk selenides read about 0.7, as did Ge₂Sb₂Te₅, the best-measured film, while one laboratory's films and two Te-rich glasses mostly read high. It followed the changes among bulk Ge–Ga–Se glasses, but among like tellurides it did worse than assuming none. Other temperatures are unchecked, and many such glasses soften or crystallise below 600 K.", "cautions": ["Some of these results are doubtful; see the notes after them."], "at_300_k_w_per_m_k": 0.143, "along_x_y_and_z_at_300_k_w_per_m_k": [0.141, 0.144, 0.145], "by_temperature_w_per_m_k": {"100 K": 0.135, "150 K": 0.14, "200 K": 0.142, "250 K": 0.143, "300 K": 0.143, "400 K": 0.144, "500 K": 0.144, "600 K": 0.144}, "notes_on_the_results": {"cautions": ["In this cell, some interpolated modes away from Γ are imaginary, and are left out.", "It had an imaginary mode of 4.1 cm⁻¹ at Γ, and was pushed along that and relaxed again."]}}, "run_times": ["r²SCAN+rVV10 relaxation, perturbation theory and Allen–Feldman sums in our DFT code (100 atoms): 6,723 s on 16 vCPUs (AMD EPYC)."]}